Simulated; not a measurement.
{"formula": "C14H14O4", "space_group": "P2_1", "property": "refractive index and optical absorption", "method": {"name": "r²SCAN+rVV10 by independent particles, moved to HSE06's gap, without excitons, local fields, phonons or spin–orbit coupling", "program": "dft", "known_error": "In our tests on three crystals of molecules or rare-gas atoms the refractive index was 6 to 9% too high, partly because their relaxed cells are denser than the measured ones."}, "notes": ["Local fields, which are strong in a molecule or a molecular ion, would lower the index most along its bonds, and can halve the birefringence, though they hardly changed a carbonate's.", "The onsets rest on HSE06's gap, which is too narrow in such crystals, and leave out excitons, which lower a real edge and so take back much of that error, or reverse it. In our two tests, that gap lay 0.3 and 0.4 eV above the measured edge of absorption.", "Coordinates of k are in the reciprocal axes of the conventional cell.", "The remaining notes are on the crystal's structure and ground state.", "In a crystal of molecules, the gap in r²SCAN+rVV10 was typically 35 to 45% narrower than by G₀W₀ in our tests."], "values": {"refractive_index_at_long_wavelengths": 1.68, "electronic_permittivity": 2.82, "refractive_index_at_589_nm": 1.7, "refractive_index_at_589_nm_by_polarisation": {"at 33° from c": 1.63, "along b": 1.69, "at 36° from a": 1.79}, "birefringence_at_long_wavelengths": 0.151, "birefringence_at_589_nm": 0.164, "abbe_number": 40, "onset_of_direct_absorption_at_1_per_μm_eV": 5.15, "onset_above_band_gap_eV": 0.17, "onset_of_direct_absorption_at_10_per_μm_eV": 5.93, "direct_absorption_at_589_nm_per_μm": 0, "efficiency_of_an_ideal_solar_cell_0.5_μm_thick_by_direct_absorption_percent": 0.0}, "structure": {"cell": {"a": 9.129, "b": 5.851, "c": 10.353, "beta": 92.1}, "sites": [["C", "2a", 0.0053, -0.0036, 0.2962], ["C", "2a", 0.0188, 0.2743, 0.6337], ["C", "2a", 0.1484, 0.2241, 0.0251], ["C", "2a", 0.174, 0.1932, 0.6343], ["C", "2a", 0.2114, 0.0198, 0.9861], ["C", "2a", 0.2166, 0.3518, 0.1235], ["C", "2a", 0.2395, 0.6092, 0.6838], ["C", "2a", 0.2876, 0.3835, 0.6218], ["C", "2a", 0.3441, 0.9484, 0.0424], ["C", "2a", 0.3479, 0.2777, 0.1819], ["C", "2a", 0.414, 0.077, 0.1398], ["C", "2a", 0.4344, 0.8587, 0.3901], ["C", "2a", 0.4344, 0.3277, 0.6916], ["C", "2a", 0.4389, 0.5, 0.8067], ["H", "2a", 0.0475, 0.1248, 0.3657], ["H", "2a", 0.0466, 0.2833, 0.9796], ["H", "2a", 0.0891, 0.9703, 0.225], ["H", "2a", 0.1595, 0.915, 0.9111], ["H", "2a", 0.1673, 0.5096, 0.1558], ["H", "2a", 0.187, 0.0623, 0.5609], ["H", "2a", 0.1914, 0.1093, 0.7287], ["H", "2a", 0.2058, 0.7379, 0.6128], ["H", "2a", 0.3059, 0.4151, 0.5198], ["H", "2a", 0.3313, 0.7808, 0.3509], ["H", "2a", 0.3781, 0.4223, 0.8851], ["H", "2a", 0.3951, 0.7929, 0.009], ["H", "2a", 0.4008, 0.3754, 0.2593], ["H", "2a", 0.4377, 0.1533, 0.7295], ["O", "2a", 0.0838, 0.6656, 0.4134], ["O", "2a", 0.1232, 0.573, 0.7709], ["O", "2a", 0.359, 0.6926, 0.7563], ["O", "2a", 0.4344, 0.9637, 0.4908]], "relaxed_in": "r²SCAN+rVV10", "starting_structure": "a measured one from the Crystallography Open Database"}, "ground_state": {"method": "r²SCAN+rVV10", "program": "dft", "energy_above_hull_meV_per_atom": 233, "magnetic_order": "none"}, "notes_on_the_results": {"notes": ["Every transition is moved up by 1.33 eV, which makes the least direct gap 5.08 eV, as in HSE06. The band gap in HSE06 is 4.98 eV, and without phonons nothing is absorbed between the two.", "The transition across r²SCAN+rVV10's least direct gap, at the zone-boundary point k = (0.5, 0, 0), is forbidden or nearly so: its Kane energy 2|p|²/m is under 0.01 eV. The first transition at that point whose mean Kane energy is 1 eV or more lies 0.91 eV higher.", "Some polarisation reaches 1 per μm at 5.12 eV, and at 5.21 eV all of them do, a spread of 0.09 eV. The first polarisation lies nearly perpendicular to the ab plane and the last at 8° from a, 86° apart.", "Up to 12 eV, the mean ε₂, smoothed by 0.1 eV, has peaks of 4.9 at 6.6 eV and 1.4 at 9.1 eV.", "The remaining notes are on the crystal's structure and ground state.", "Its volume ends 6% smaller than in the measured structure from which it began. The calculation leaves out thermal and zero-point expansion."]}, "run_times": {"this_property": ["HSE06 single point with band energies (64 atoms, 12 k-points, bands at 6 k-points): 18 s on 16 vCPUs (AMD EPYC).", "r²SCAN+rVV10 single point with independent-particle optics (64 atoms, 32 k-points, 16-point k-mesh for the optics, 237 bands, k·p interpolation between the k-points): 22 s on 16 vCPUs (AMD EPYC).", "r²SCAN+rVV10 single point with independent-particle optics (64 atoms, 32 k-points, 1 k-point for the optics, 93 empty bands): 36 s on 16 vCPUs (AMD EPYC).", "Together these used 20 vCPU-minutes."]}}